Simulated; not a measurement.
{"formula": "CuV2S4", "space_group": "Fd-3m", "property": "relaxed structure and ground state", "method": {"name": "BLYP", "program": "dft", "in_general": "The crystal is relaxed with density functional theory in a plane-wave PAW code, using BLYP, a GGA functional, with spin. DFT starts from a learned potential's guess (PET-MAD or PET-OMat) where that lies near the starting structure, and from the starting structure too where the guess goes far. A few collinear magnetic orders are tried wherever a moment survives, and the relaxation keeps the starting symmetry unless such an order lowers it. All this is at 0 K, for perfectly ordered crystals, without zero-point energy, spin–orbit coupling, a Hubbard U or long-range dispersion forces.", "caveats": ["The ground state's runs didn't search the filling of the open d or f shell, so a state of lower energy, perhaps with a gap, may have been missed."]}, "values": {"volume_Å3_per_atom": 18.12, "density_g_per_cm3": 3.85, "formation_energy_eV_per_atom": -0.804, "band_gap_eV": 0.0, "magnetic_order": "antiferromagnetic", "net_spin_moment_μB_per_formula_unit": 0.0, "largest_atomic_spin_moment_μB": 1.25}, "structure": {"origin_choice": 2, "cell": {"a": 10.048}, "sites": [["Cu", "8a", 0.125, 0.125, 0.125], ["V", "16d", 0.5, 0.5, 0.5], ["S", "32e", 0.2568, 0.2568, 0.2568]], "relaxed_in": "BLYP", "starting_structure": "a calculated one from the Materials Project", "before_relaxation": {"space_group": "Fd-3m", "origin_choice": 2, "cell": {"a": 9.872}, "sites": [["Cu", "8a", 0.125, 0.125, 0.125], ["V", "16d", 0.5, 0.5, 0.5], ["S", "32e", 0.2561, 0.2561, 0.2561]]}}, "notes_on_the_results": {"notes": ["Relaxed CuV₂S₄: space group Fd-3m, 14 atoms in the primitive cell, 18.12 Å³ per atom, 3.85 g/cm³", "Neighbours: Cu has 4 S at 2.29 Å [CuS₄ tetrahedron]. V has 6 S at 2.45 Å [VS₆ octahedron, angles 87 to 93°]. S has 1 Cu at 2.29 Å and 3 V at 2.45 Å. The shortest V–V distance is 3.55 Å.", "Formation energy: −0.804 eV per atom, from fcc Cu (space group Fm-3m), bcc V (space group Im-3m) and orthorhombic S₈ (space group Fddd).", "Magnetism: undecided, since the lowest states are too close to rank with confidence. One has a net moment of 3.0 μB per formula unit, and the results here are for another, which is antiferromagnetic, with no net moment. Spins are opposed in 2/3 of the V–V pairs at 3.55 Å. The spins form alternating (100) layers, 2.5 Å apart. The moments within atomic spheres, whose radii are about 0.4 of each atom's shortest bond and so grow with it, are V ±1.25 μB.", "This is the lowest state found from 15 collinear starts. On the structure relaxed from parallel spins, rougher runs with fewer k-points give the states these energies in meV per V, by the share of V–V pairs that are opposed: parallel, 0; this order (2/3 at 3.56 Å and 2/3 at 6.17 Å), +3.7; half at 3.56 Å and half at 6.17 Å, +9.1; 2/3 at 3.56 Å and 1/3 at 6.17 Å, +14.9. With each relaxed and with the full k-points, this state lies 0.9 meV per V below parallel spins. The list leaves out further states, from +16.8 up.", "This order strains the crystal by up to 0.8%, which is averaged out in the structure above. Before that averaging, V has 6 S (4 at 2.44 and 2 at 2.46 Å).", "Band gap (BLYP): none, so it is a metal. The density of states at the Fermi level, averaged over about 0.1 eV, is 0.75 per eV per atom."]}, "run_times": {"this_calculation": ["BLYP single point, 20 runs: from 9 s (14 atoms, 4×4×4 k-mesh, spin-polarised, light settings) to 54 s (28 atoms, 64 k-points, spin-polarised, light settings) on 4 vCPUs (Intel Xeon), summing to 7.3 min.", "BLYP single point, 2 runs (14 atoms, 7×7×7 k-mesh, spin-polarised): 12 to 16 s each on 16 vCPUs (AMD EPYC).", "BLYP relaxation, 3 runs (14 atoms, 6×6×6 k-mesh, spin-polarised): from 10 s (6 steps) to 33 s (5 steps) on 16 vCPUs, summing to 70 s.", "BLYP single point with band energies (14 atoms, 7×7×7 k-mesh, bands at 152 k-points, spin-polarised): 21 s on 16 vCPUs (AMD EPYC).", "Together these used 61 vCPU-minutes."]}}